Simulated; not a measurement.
{"series": "Ti(N(CH3)2)2Cl2* + Si* → Ti(N(CH3)2)2Cl* + SiCl*, on the clean faces of conductors", "what_changes": "the face", "about": "These values are gathered from the members' own records, and the series may have further members that aren't given here. A pair of members is compared in the methods that have both. The methods disagree on it if two put it in opposite orders, each by more than any stated margin, and it's otherwise too close to tell if one is within that margin. Signs are counted likewise. A percentage is null where the mean size is within the margin. Agreement between methods doesn't show that they're right.", "quantities": [{"quantity": "the reaction's energy, in eV", "methods_and_checks": ["Plane-wave PAW DFT. rev-vdW-DF2 made the structures and vibrations, from starts that learned potentials proposed, and r²SCAN+rVV10, optB88-vdW and RPBE are single points on those structures. optB88-vdW is close kin to rev-vdW-DF2, so their agreement shows little, and RPBE has no dispersion, so it binds large fragments too weakly. A star marks what is adsorbed. Each fragment is alone in its cell on a clean face, where a film that grows is crowded and rough. Energies are electronic, with no zero-point energy unless they say so. Against 9 binding energies of H, O and small molecules on Ru, Rh and Ir, derived from measurements, the mean absolute error was 0.33 eV (29% of the mean size) in rev-vdW-DF2, 0.49 (43%) in r²SCAN+rVV10, 0.33 (29%) in optB88-vdW and 0.29 (25%) in RPBE. In rev-vdW-DF2, all of them were too strong. RPBE's error is mostly that of NH₃ and two alkanes, which it binds too weakly or not at all. In rev-vdW-DF2, 7 differences between them of over 0.2 eV (0.61 on average) were 25% off, and 100% had the right sign. So rev-vdW-DF2 missed our pass mark (0.2 eV and 25%, with differences under 50% off and 85% right in sign). Trends between faces are barely tested. No measured case had a halogen, a precursor or a large ligand, or was on Mo or a compound. In all 26 whole reactions that were checked against tabulated enthalpies (of metal halides, carbonyls and RuO₄), all four methods put the way from the gaseous precursor to the film too far uphill, by a mean 1.6 to 1.9 eV a molecule (47% to 57% of the mean size). Their spread doesn't show this error, and how it's shared among the steps is unknown."], "members": [{"member": "C49-TiSi₂(021)", "rev-vdW-DF2": -0.22, "r²SCAN+rVV10": -0.25, "optB88-vdW": -0.14, "RPBE": -0.39}, {"member": "C54-TiSi₂(111)", "note": "Si* moves an atom of the slab by 0.77 Å, so it doesn't simply lie on the face as that was cut.", "rev-vdW-DF2": 0.43, "r²SCAN+rVV10": 0.57, "optB88-vdW": 0.57, "RPBE": 0.27}, {"member": "C54-TiSi₂(131)", "rev-vdW-DF2": 0.12, "r²SCAN+rVV10": 0.05, "optB88-vdW": 0.08, "RPBE": -0.39}, {"member": "Ti₅Si₃(0001)", "note": "Ti(N(CH3)2)2Cl2* has no spin in r²SCAN+rVV10, which would make the slab a stronger magnet. Its energy includes rev-vdW-DF2's change with spin less the clean slab's, of 0.00 eV. Si* has no spin in r²SCAN+rVV10, which would make the slab a stronger magnet. Its energy includes rev-vdW-DF2's change with spin less the clean slab's, of -0.01 eV. Si* had the program's warning on its electronic state: unconfirmed state. Ti(N(CH3)2)2Cl* has no spin in r²SCAN+rVV10, which would make the slab a stronger magnet. Its energy includes rev-vdW-DF2's change with spin less the clean slab's, of -0.04 eV. Ti(N(CH3)2)2Cl* had the program's warning on its electronic state: unconfirmed state. SiCl* has no spin in r²SCAN+rVV10, which would make the slab a stronger magnet. Its energy includes rev-vdW-DF2's change with spin less the clean slab's, of -0.01 eV. SiCl* had the program's warning on its electronic state: unconfirmed state.", "rev-vdW-DF2": 0.08, "r²SCAN+rVV10": 0.24, "optB88-vdW": 0.17, "RPBE": 0.01}], "agreement": {"margin": 0.05, "all methods but RPBE": {"on_each_member's_sign": {"agree": 3, "disagree": 0, "too_close_to_tell": 1}, "on_each_pair's_order": {"agree": 5, "disagree": 0, "too_close_to_tell": 1}}, "all methods": {"on_each_member's_sign": {"agree": 2, "disagree": 1, "too_close_to_tell": 1}, "on_each_pair's_order": {"agree": 4, "disagree": 0, "too_close_to_tell": 2}}, "r²SCAN+rVV10 against rev-vdW-DF2": {"on_each_member's_sign": {"agree": 3, "disagree": 0, "too_close_to_tell": 1}, "on_each_pair's_order": {"agree": 5, "disagree": 0, "too_close_to_tell": 1}, "mean_difference": 0.05, "mean_absolute_difference_as_percent_of_the_mean_size": 47.1, "mean_absolute_difference_in_changes_between_members_as_percent_of_their_mean_size": 43.2}, "optB88-vdW against rev-vdW-DF2": {"on_each_member's_sign": {"agree": 4, "disagree": 0}, "on_each_pair's_order": {"agree": 5, "disagree": 0, "too_close_to_tell": 1}, "mean_difference": 0.0675, "mean_absolute_difference_as_percent_of_the_mean_size": 41.2, "mean_absolute_difference_in_changes_between_members_as_percent_of_their_mean_size": 27.6}, "RPBE against rev-vdW-DF2": {"on_each_member's_sign": {"agree": 2, "disagree": 1, "too_close_to_tell": 1}, "on_each_pair's_order": {"agree": 4, "disagree": 0, "too_close_to_tell": 2}, "mean_difference": -0.228, "mean_absolute_difference_as_percent_of_the_mean_size": 107.1, "mean_absolute_difference_in_changes_between_members_as_percent_of_their_mean_size": 66.8}}}, {"quantity": "the barrier, as the rise from the reactants to the highest of them, the top and the products, in eV", "methods_and_checks": ["Plane-wave PAW DFT. rev-vdW-DF2 made the structures and vibrations, from starts that learned potentials proposed, and r²SCAN+rVV10, optB88-vdW and RPBE are single points on those structures. optB88-vdW is close kin to rev-vdW-DF2, so their agreement shows little, and RPBE has no dispersion, so it binds large fragments too weakly. A star marks what is adsorbed. Each fragment is alone in its cell on a clean face, where a film that grows is crowded and rough. Energies are electronic, with no zero-point energy unless they say so. Against 15 barriers of small molecules on Ru, Rh, Ir and NiAl, derived from measurements (three are those of functionals that match molecular beams, one of them RPBE), the mean absolute error was 0.41 eV (46% of the mean size) in rev-vdW-DF2, 0.50 (55%) in r²SCAN+rVV10, 0.35 (39%) in optB88-vdW and 0.16 (18%) in RPBE. On average rev-vdW-DF2 put the 7 from the gas 0.56 eV (77%) too low, the 5 splittings on the surface 0.29 eV (31%) too low and the 3 recombinations 0.28 eV (22%) too high. In rev-vdW-DF2, 29 differences between them of over 0.2 eV (0.87 on average) were 58% off, and 86% had the right sign. So rev-vdW-DF2 missed our pass mark (0.2 eV and 25%, with differences under 50% off and 85% right in sign). RPBE met it. Trends between faces are barely tested. No measured case had a halogen, a precursor or a large ligand, or was on Mo or a silicide. In all 26 whole reactions that were checked against tabulated enthalpies (of metal halides, carbonyls and RuO₄), all four methods put the way from the gaseous precursor to the film too far uphill, by a mean 1.6 to 1.9 eV a molecule (47% to 57% of the mean size). Their spread doesn't show this error, and how it's shared among the steps is unknown."], "members": [{"member": "C49-TiSi₂(021)", "rev-vdW-DF2": 0.52, "r²SCAN+rVV10": 0.61, "optB88-vdW": 0.58, "RPBE": 0.55}, {"member": "C54-TiSi₂(111)", "note": "Si* moves an atom of the slab by 0.77 Å, so it doesn't simply lie on the face as that was cut. ", "rev-vdW-DF2": 0.77, "r²SCAN+rVV10": 0.8, "optB88-vdW": 0.82, "RPBE": 0.65}, {"member": "C54-TiSi₂(131)", "note": "On a rigid slab the saddle has no imaginary mode, so its lowest one is left out of the rates. ", "rev-vdW-DF2": 1.31, "r²SCAN+rVV10": 1.44, "optB88-vdW": 1.33, "RPBE": 1.0}, {"member": "Ti₅Si₃(0001)", "note": "On the lowest proposed path DFT couldn't converge this step's saddle, so the barrier is only an estimate, which may be too high or too low. Ti(N(CH3)2)2Cl2* has no spin in r²SCAN+rVV10, which would make the slab a stronger magnet. Its energy includes rev-vdW-DF2's change with spin less the clean slab's, of 0.00 eV. Si* has no spin in r²SCAN+rVV10, which would make the slab a stronger magnet. Its energy includes rev-vdW-DF2's change with spin less the clean slab's, of -0.01 eV. Si* had the program's warning on its electronic state: unconfirmed state. Ti(N(CH3)2)2Cl* has no spin in r²SCAN+rVV10, which would make the slab a stronger magnet. Its energy includes rev-vdW-DF2's change with spin less the clean slab's, of -0.04 eV. Ti(N(CH3)2)2Cl* had the program's warning on its electronic state: unconfirmed state. SiCl* has no spin in r²SCAN+rVV10, which would make the slab a stronger magnet. Its energy includes rev-vdW-DF2's change with spin less the clean slab's, of -0.01 eV. SiCl* had the program's warning on its electronic state: unconfirmed state. The top has no spin in r²SCAN+rVV10, which would make the slab a stronger magnet. Its energy includes rev-vdW-DF2's change with spin less the clean slab's, of -0.03 eV. The top had the program's warning on its electronic state: unconfirmed state. ", "rev-vdW-DF2": 0.92, "r²SCAN+rVV10": 1.11, "optB88-vdW": 0.96, "RPBE": 0.98}], "agreement": {"margin": 0.05, "all methods but RPBE": {"on_each_member's_sign": {"agree": 4, "disagree": 0}, "on_each_pair's_order": {"agree": 6, "disagree": 0}}, "all methods": {"on_each_member's_sign": {"agree": 4, "disagree": 0}, "on_each_pair's_order": {"agree": 5, "disagree": 0, "too_close_to_tell": 1}}, "r²SCAN+rVV10 against rev-vdW-DF2": {"on_each_member's_sign": {"agree": 4, "disagree": 0}, "on_each_pair's_order": {"agree": 6, "disagree": 0}, "mean_difference": 0.11, "mean_absolute_difference_as_percent_of_the_mean_size": 12.5, "mean_absolute_difference_in_changes_between_members_as_percent_of_their_mean_size": 20.6}, "optB88-vdW against rev-vdW-DF2": {"on_each_member's_sign": {"agree": 4, "disagree": 0}, "on_each_pair's_order": {"agree": 6, "disagree": 0}, "mean_difference": 0.0425, "mean_absolute_difference_as_percent_of_the_mean_size": 4.8, "mean_absolute_difference_in_changes_between_members_as_percent_of_their_mean_size": 5.2}, "RPBE against rev-vdW-DF2": {"on_each_member's_sign": {"agree": 4, "disagree": 0}, "on_each_pair's_order": {"agree": 5, "disagree": 0, "too_close_to_tell": 1}, "mean_difference": -0.085, "mean_absolute_difference_as_percent_of_the_mean_size": 14.8, "mean_absolute_difference_in_changes_between_members_as_percent_of_their_mean_size": 50.0}}}]}